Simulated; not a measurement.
{"title": "A matched pair for the selective deposition of Mo: MoF₆, with no inhibitor, on Mo(110) and on chlorinated Si₃N₄", "precursor": "MoF₆ [molybdenum hexafluoride]", "co-reactant": "H₂ [hydrogen]", "series": ["Selective deposition: each precursor, with no inhibitor, on two surfaces. The first is bare Mo(110), and the second is β-Si₃N₄(0001) with 6.0 Cl and 6.0 NH per nm²", "Selective deposition: MoF₆ [molybdenum hexafluoride], with no inhibitor, on two surfaces. The first is bare Mo(110), and the second is each member in turn"], "method": "Plane-wave PAW DFT, on periodic slabs. Learned potentials quenched any glass and proposed the poses and paths, and r²SCAN+rVV10 refined the lowest, so it gives the structures, bond lengths and charges. The other functionals' energies are single points on those structures, with hybrids only where the slab has a gap. A lower pose or path may exist, and only a few sorts of first reaction were searched.", "known_errors": "Such calculations failed our test of whether they predict a measured selectivity. A kinetic rule, which we fixed beforehand, turned their energies into a call of growth on one surface, on the other, or with no selectivity. It was right for 22 of 50 published cases (44%), where always saying “no selectivity” is right for 25. Of the 25 selective cases it got 6 and had 3 backwards, and it called 9 of the other 25 selective. Where all the functionals agreed it was right for 19 of 38. On 24 further cases it got 11, as does that same guess. This tests the slabs, the energies and that rule together, and says nothing of any one energy's accuracy. The simpler comparisons of rates that are given here weren't tested themselves, and neither they nor the methods' agreement should be read as a forecast of whether or where a film grows. Each surface is one small, ideal patch, which is taken to stay as it is. A rate is that of the most reactive site that was found, however scarce, so a face with few such sites can seem as reactive as one with many. Steps, grain boundaries, dirt, later reactions, the precursor's decomposition in the gas and the growth of nuclei are left out, so a ratio of first steps' rates isn't a film's selectivity. This method's transition states missed our check against measurements: r²SCAN+rVV10 put 18 of 19, mostly of small molecules on silicon and metals, lower against the gas than experiments do, and was off by 0.38 eV on average (76% of their mean size, or 3.7 decades in a rate at 250 °C), and rev-vdW-DF2 by 0.30 eV (59%). A second check judged r²SCAN+rVV10's mean errors by pass marks that we fixed beforehand. Its measurements are mostly of small molecules, and its desorptions mostly of weakly bound ones, near 200 K. The 55 free-energy barriers to desorption from metals were 22% off, mostly too high, which passes, but is no better than guessing one value for all (rev-vdW-DF2 was 30% off, mostly too low, and misses). Without Au and Ag r²SCAN+rVV10's error is 32%, which would miss. The 31 on bare oxides and graphite were 18% off, which passes (rev-vdW-DF2 was 29% off, and misses). The 20 prefactors of desorption were 1.5 decades off, mostly too high, which only just passes, but is no better than guessing one value for all. The 16 free-energy barriers to a first reaction on metals were 26% off, mostly too low, which misses (rev-vdW-DF2 was 26% off, mostly too low, and misses). The 14 free-energy barriers to a layer's decomposition on metals were 51% off, mostly too high, which misses, and is no better than guessing one value for all (rev-vdW-DF2 was 50% off, and misses). The worst was four times too high, in a perfect layer that left its fragments no free site, and 3 more layers gave no value. The 10 chances that a precursor reacts at a collision were 4.2 decades off, too high in 8, which misses, and is no better than guessing one value for all (rev-vdW-DF2 was 4.0 decades off, too high in 8, and misses). About half of those references are our estimates from the dose that saturates a face, whereas the calculation is for its best site. The 12 chances that H₂ or CH₄ reacts at a collision with a metal were 1.6 decades off, too high in 12, which passes (rev-vdW-DF2 was 1.0 decades off, too high in 10, and passes). The 43 full layers' densities were 27% off, which misses. On metals the outcome was right for 42 of 43 molecules that react on heating, and 18 of 27 that leave whole, which misses. Another 5 of its slowest cases hadn't ended. No rate was checked for a precursor of Mo, Ru or Hf, on a native oxide, or for any precursor on a layer.", "definitions": "Energies are electronic ones, in eV, with no zero-point term. A binding energy, a top and a reaction energy count from the surface and the molecule apart, and are negative where they lie lower. A reaction's top is its highest saddle, or what stands in for one, and its products may lie higher still. Its barrier is that top above the whole molecule's bound state, as it's given. No barrier was searched between that state and the gas or a path's start, so the desorption barrier is taken as the binding's size. A reaction's values are those of the site where its path was followed, and its product may lie lower at another. A table of the fastest reaction's rates takes each method's own fastest at each temperature. A star marks what is bound to the surface, and ·H a molecule or ligand that has taken up a hydrogen.", "rates": {"about": "Rates are by transition-state theory, from each named method's energies on r²SCAN+rVV10's structures, with a value for each temperature. The spread is the range of the methods' logarithms. rev-vdW-DF2 and optB88-vdW are close kin, so their agreement shows little. Gases are ideal, with their translation, rigid rotation, symmetry number and spin. Calculated vibrations are r²SCAN+rVV10's harmonic ones, of the whole molecule and of the surface's light atoms that it engages. A small imaginary one counts as real, and any under 50 cm⁻¹ is raised to that. Estimated vibrations come from a rule of ours, which turns a gas's rigid motions into soft vibrations and is fitted to calculated ones, so their prefactors are only typical ones. On 919 calculated states, most of them outside that fit, it misses the free energy's thermal part by 12% on average (about 13-fold in a rate at 280 °C), and by far more with bulky ligands, so it's shifted to match a like calculated state where there is one. Every site is taken to cover 0.2 nm², to match the calculated one, to ignore its neighbours and to trap each molecule that strikes it while it's empty. Desorption follows from that by detailed balance. “At once” marks a constant over kT/h, about 10¹³ s⁻¹, where this theory fails and no spread is given. A reaction's rate is how fast an unreacted site is converted for good, if that were its only reaction. A product can fall back until its by-product leaves, or until a further step uses it up, which is assumed to take a second. Only the time that a site spends unreacted is counted, so a rate can exceed that step's. A reaction with no barrier, whose product lies below the bound molecule, is taken straight from the gas, with no wait as that molecule, so its rate is an upper limit. An H atom that splits off an arriving molecule on a metal is assumed not to return. The rate includes the wait for a molecule, so it can't exceed the collisions, and methods that all reach that limit may still differ on the barrier. Tunnelling, other conformers and a weakly bound molecule's free gliding are left out, so the spread isn't the whole error. These are single steps on an ideal face, and not rates of growth.", "celsius": [250, 400, 550], "pressures_Pa": {"precursor": 10, "co-reactant": 100}}, "surfaces": {"Mo(110)": {"is": "bare Mo(110)", "work_function_eV": {"r²SCAN+rVV10": 4.74}}, "chlorinated Si₃N₄": {"is": "β-Si₃N₄(0001) with 6.0 Cl and 6.0 NH per nm²", "note": "The crystal's own narrow channels run straight through the slab, to its held back. Its lowest empty level lies at its back.", "slab's_band_edges_from_the_vacuum_eV": {"r²SCAN+rVV10": {"highest_filled": -6.46, "lowest_empty": -1.82}, "HSE06-D3(BJ)": {"highest_filled": -7.08, "lowest_empty": -2.04}}}}, "precursor_on_the_clean_surfaces": {"Mo(110)": {"cell": "1.12 nm², 64 atoms before the gas, 3×3 k-points and 570 eV", "whole_molecule": {"held_by": "4 bonds between its F and the face's Mo and 2 bonds between its Mo and the face's Mo", "shortest_distances_Å": {"its F to the face's Mo": 2.07, "its Mo to the face's Mo": 3.21}, "its_most_stretched_bond": "Mo–F, by 13%", "bader_charge_of_the_bound_molecule_e": -1.64, "binding_energy_eV": {"r²SCAN+rVV10": -3.39, "rev-vdW-DF2": -2.59, "optB88-vdW": -2.79, "spread": "0.80 eV (24%)"}, "vibrations": "calculated", "desorption": {"log10_prefactor_per_second_at_400_C": 15.7, "log10_rate_constant_per_second": {"r²SCAN+rVV10": [-15.9, -8.8, -4.3], "rev-vdW-DF2": [-8.1, -2.8, 0.6], "optB88-vdW": [-10.0, -4.3, -0.7], "spread": [7.8, 6.0, 4.9]}}}, "fastest_reaction_by_r²SCAN+rVV10_at_400_C": {"equation": "MoF₆ → MoF₄* + F* + F*", "doubts": ["Some of these results are doubtful; see the notes after them."], "sort": "a reaction in which its Mo–F bond parts", "bader_charge_of_the_gas's_atoms_at_its_end_e": -3.02, "reaction_energy_eV": {"r²SCAN+rVV10": -6.16, "rev-vdW-DF2": -5.26, "optB88-vdW": -5.4, "spread": "0.90 eV (15%)"}, "vibrations": "calculated", "notes_on_the_results": {"doubts": ["No barrier was found on the path to its product, so its rate is an upper limit.", "Its reaction energy is that of a lower form of the product, to which no way was calculated."]}}, "log10_rate_of_the_fastest_reaction_per_site_per_second": {"r²SCAN+rVV10": [4.2, 4.1, 4.1], "rev-vdW-DF2": [4.2, 4.1, 4.1], "optB88-vdW": [4.2, 4.1, 4.1], "spread": [0.0, 0.0, 0.0]}, "other_reactions": [{"equation": "MoF₆ → MoF₄* + F* + F*, in which further bonds part too", "doubts": ["Some of these results are doubtful; see the notes after them."], "r²SCAN+rVV10": {"top_eV": -3.38, "reaction_energy_eV": -6.08}, "notes_on_the_results": {"doubts": ["Bonds other than its own changed too, and the energies include that.", "Its reaction energy is that of a lower form of the product, to which no way was calculated."]}}]}, "chlorinated Si₃N₄": {"cell": "1.50 nm², 141 atoms before the gas, 1×1 k-points and 570 eV", "whole_molecule": {"held_by": "no bond or hydrogen bond, going by distances", "shortest_distances_Å": {"its F to the face's Cl": 3.14}, "bader_charge_of_the_bound_molecule_e": -0.03, "binding_energy_eV": {"r²SCAN+rVV10": -0.25, "rev-vdW-DF2": -0.19, "optB88-vdW": -0.3, "HSE06-D3(BJ)": -0.28, "spread": "0.11 eV (44%)"}, "vibrations": "calculated", "desorption": {"log10_rate_constant_per_second": {"r²SCAN+rVV10": ["at once", "at once", "at once"], "rev-vdW-DF2": ["at once", "at once", "at once"], "optB88-vdW": ["at once", "at once", "at once"], "HSE06-D3(BJ)": ["at once", "at once", "at once"]}}}, "fastest_reaction_by_r²SCAN+rVV10_at_400_C": {"equation": "MoF₆ → MoF₅(Cl)* + F*, with what it took from the face in brackets", "doubts": ["Some of these results are doubtful; see the notes after them."], "sort": "a reaction in which the face's Si–Cl bond parts", "lengths_at_its_top_Å": {"Si–Cl, parting": 2.49, "F–Si, forming": 1.91}, "bader_charge_of_the_gas's_atoms_at_its_end_e": -0.51, "barrier_eV": {"r²SCAN+rVV10": 1.68, "rev-vdW-DF2": 1.74, "optB88-vdW": 1.72, "HSE06-D3(BJ)": 1.87, "spread": "0.19 eV (11%)"}, "top_eV": {"r²SCAN+rVV10": 1.43, "rev-vdW-DF2": 1.55, "optB88-vdW": 1.42, "HSE06-D3(BJ)": 1.59, "spread": "0.17 eV (12%)"}, "reaction_energy_eV": {"r²SCAN+rVV10": -0.72, "rev-vdW-DF2": -0.62, "optB88-vdW": -0.78, "HSE06-D3(BJ)": -0.67, "spread": "0.16 eV (22%)"}, "vibrations": "calculated", "log10_prefactor_per_second_at_400_C": 10.9, "notes_on_the_results": {"doubts": ["Its product is a neutral MoClF₅ with no bond to the face, which could desorb. That wasn't calculated, so its rate isn't that of anything's staying, and leaves out any escape before that product falls back."]}}, "log10_rate_of_the_fastest_reaction_per_site_per_second": {"r²SCAN+rVV10": [-15.0, -11.7, -9.5], "rev-vdW-DF2": [-16.1, -12.5, -10.3], "optB88-vdW": [-14.8, -11.6, -9.4], "HSE06-D3(BJ)": [-16.5, -12.8, -10.5], "spread": [1.7, 1.2, 1.1]}, "other_reactions": [{"equation": "Cl* + MoF₆ → F* + MoF₅Cl", "r²SCAN+rVV10": {"top_eV": 1.44, "reaction_energy_with_the_by_product_in_the_gas_eV": -0.39}}]}}, "co_reactant_on_the_clean_surface": {"Mo(110)": {"cell": "1.12 nm², 64 atoms before the gas, 3×3 k-points and 510 eV", "whole_molecule": {"held_by": "2 bonds between its H and the face's Mo", "shortest_distances_Å": {"its H to the face's Mo": 1.88}, "its_most_stretched_bond": "H–H, by 17%", "bader_charge_of_the_bound_molecule_e": -0.17, "binding_energy_eV": {"r²SCAN+rVV10": -0.5, "rev-vdW-DF2": -0.4, "optB88-vdW": -0.35, "spread": "0.15 eV (30%)"}, "vibrations": "calculated", "desorption": {"log10_prefactor_per_second_at_400_C": 14.4, "log10_rate_constant_per_second": {"r²SCAN+rVV10": [10.2, 11.2, 11.7], "rev-vdW-DF2": [11.1, 11.9, 12.3], "optB88-vdW": [11.6, 12.3, 12.6], "spread": [1.4, 1.1, 0.9]}}}, "fastest_reaction_by_r²SCAN+rVV10_at_400_C": {"equation": "H₂ → H* + H*", "doubts": ["Some of these results are doubtful; see the notes after them."], "sort": "scission of its H–H bond", "lengths_at_its_top_Å": {"H–H, parting": 1.06}, "bader_charge_of_the_gas's_atoms_at_its_end_e": -0.98, "barrier_eV": {"r²SCAN+rVV10": 0.05, "rev-vdW-DF2": 0.07, "optB88-vdW": 0.08, "spread": "0.03 eV"}, "top_eV": {"r²SCAN+rVV10": -0.45, "rev-vdW-DF2": -0.34, "optB88-vdW": -0.27, "spread": "0.18 eV (40%)"}, "reaction_energy_eV": {"r²SCAN+rVV10": -1.62, "rev-vdW-DF2": -1.41, "optB88-vdW": -1.33, "spread": "0.29 eV (18%)"}, "vibrations": "calculated", "log10_prefactor_per_second_at_400_C": 13.0, "notes_on_the_results": {"doubts": ["By r²SCAN+rVV10 at 400 °C its H could return within a second, so its rate holds only if that H is carried off."]}}, "log10_rate_of_the_fastest_reaction_per_site_per_second": {"r²SCAN+rVV10": [6.2, 6.2, 6.1], "rev-vdW-DF2": [6.2, 6.1, 6.0], "optB88-vdW": [6.2, 6.0, 5.9], "spread": [0.0, 0.2, 0.2]}}}, "comparison": {"about": "These are calculated steps on ideal slabs, and no forecast of whether or where a film grows, even where the methods agree. A rule that we built on such steps called 22 of 50 published cases of selective deposition rightly (44%), where always saying “no selectivity” gets 25. What follows comes from the same states as the rates above. The precursor's uptake is how often an empty site gains it for at least a second. Where the bound molecule stays that long, every collision is assumed to count, less any that a calculated saddle before that state turns back. Otherwise it's the collisions times the chance of its likeliest reaction that leaves its central atom there. It has a range where a product can fall back or carry that atom off, or where the whole molecule, if it ignored its neighbours, would fill most sites but leaves within a second, as the further step that uses that state up takes a second or no time. Where r²SCAN+rVV10 has a by-product leave within that second, its calculated exit is the further step, and gives no range.", "at_400_C": "By r²SCAN+rVV10, on Mo(110) the precursor binds by 3.4 eV and stays, and is assumed to be taken up at every collision, which is an upper limit, as any barrier on its way in is left out. On chlorinated Si₃N₄ the precursor soon desorbs, and has no reaction, as far as our few DFT runs show, that leaves its central atom there."}, "run_times": {"about": "Measured hours of all the calculations that this pair draws on, most of which other records share. A card is a GPU.", "programs": ["dft", "dft", "PET-MAD-S 1.6.0", "simple-dftd3 1.7"], "r²SCAN+rVV10": {"core_hours": 1001.43}, "rev-vdW-DF2": {"core_hours": 42.02}, "optB88-vdW": {"core_hours": 58.07}, "HSE06-D3(BJ)": {"core_hours": 12.47}, "searches, and other runs": {"core_hours": 250.46, "card_hours": 0.17}}}